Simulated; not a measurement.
{"material": "amorphous SmYO₃ on GaN", "family": "amorphous insulators on GaN and silicon carbide", "design": {"channel": "GaN", "host": "Sm", "guest": "Y", "share": 0.5, "nitrogen": 0}, "what": "band alignment of amorphous SmYO₃ on GaN(0001)", "method": "The line-up is the mean of 10 stacks in r²SCAN, and the insulator's edges are the median of 6 vibrating cells in dielectric-dependent PBE0. All were quenched with the learned potential PET-MAD. The channel's edges are HSE06's, with spin–orbit coupling. The code is our DFT code, but for the channel's lattice and spin–orbit shift and the permittivity, which are VASP's. The interfaces are abrupt, with no interlayer. A stack has a gap if r²SCAN gives it over 0.3 eV at its one k-point. The others are averaged in, and the barriers are unsound if they are the majority. The optical permittivity is from r²SCAN in VASP.", "check_against_measurements": {"summary": "Barriers for holes were compared with 18 photoemission values from three groups, mostly of simple oxides on GaN. A change of insulator within one group's values was 0.63 eV off, against 1.03 eV for predicting no change, but among the metal oxides alone it was hardly better than predicting no change. Barriers for electrons failed the same check (1.6 eV off, no better than no change), and oxynitrides, the interface's own dipole and the other properties are unchecked.", "properties": {"barrier for holes": {"bar": "missed, with an error in a change of 0.63 eV, where 0.5 was allowed and predicting no change gives 1.03", "least_change_taken_as_resolved": "0.65 eV"}}, "failed": {"barrier for electrons": "an error in a change of 1.63 eV, against a bar of 0.50 and 1.60 for predicting no change"}}, "known_limit": "Against 12 measured cases on GaN and SiC, ten of this method's conduction edges were within about 0.8 eV, as often high as low. MgO's was about 3 eV too low, and that of an oxide of Al and Ti 1.5 eV too high. So a change in the barrier for electrons between insulators was no better than predicting none. Where our DFT code holds a lanthanide's 4f shell in the core, it uses pslibrary's PAW files with an added f projector. That projector was set by agreement with VASP, so a repeat in VASP isn't wholly independent.", "caveats": ["The learned potential treated Sm as Y. DFT has Sm with its 4f shell in the core, so the edges leave out any 4f levels.", "By our own rule, a cell is partly crystallised if its cations' strongest Bragg peak is over half a perfect crystal's. Glassy ones have 0.15 to 0.4 of it, and some lie between.", "The hybrid's gaps of these glasses can miss those of real films by about 2 eV either way. Silica's is 9.9 eV against a measured 8.9 (Afanas'ev and Stesmans, 2000), and MgO's barriers on GaN are 2.3 eV for holes and 0.1 for electrons, against a measured 1.2 and 2.8 (Supardan and colleagues, 2019)."], "percent_of_stacks_with_a_gap": 100.0, "channel_gap_ev": 3.154, "values": {"electron_barrier_ev": 1.116, "hole_barrier_ev": 1.158, "insulator_gap_ev": 5.428, "density_g_cm3": 5.979, "optical_permittivity": 3.863}, "standard_errors_of_sampling": {"electron_barrier_ev": 0.188, "hole_barrier_ev": 0.097, "insulator_gap_ev": 0.171, "density_g_cm3": 0.061, "optical_permittivity": 0.038}, "partly_crystallised_but_counted_with_the_rest": {"stacks": "4 of 10", "cells_of_the_glass": "3 of 6"}, "definitions": "The barrier for holes is the channel's valence edge less the insulator's, and that for electrons is the insulator's conduction edge less the channel's. By our own rule, the glass's valence edge passes over one filled level for every 20 anions, which in oxides usually puts it 0.2 to 0.7 eV under the highest, and with nitrogen can put it further. Its conduction edge passes over up to as many empty levels that are spread over fewer than ten atoms.", "run_times": ["r²SCAN and HSE06 on the channel's crystal in our DFT code (4 atoms): 11 s on 16 vCPUs (Intel Xeon).", "melt, quench and vibrations of the glass with PET-MAD, 6 runs (95 atoms): 977 to 1,296 s each on 4 vCPUs (AMD EPYC, Intel Xeon).", "r²SCAN relaxation of the glass in our DFT code, 6 runs (95 atoms): 99 to 874 s each on 16 vCPUs (AMD EPYC, Intel Xeon).", "levels of the glass in our DFT code, once with HSE06 and twice with dielectric-dependent PBE0, 6 runs (95 atoms): 330 to 660 s each on 16 vCPUs (Intel Xeon).", "melt and quench of the insulator on the channel with PET-MAD, 10 runs (277 atoms): 821 to 1,346 s each on 16 vCPUs (AMD EPYC).", "r²SCAN relaxation of the stack in our DFT code, 10 runs (367 atoms): 501 to 1,569 s each on 16 vCPUs (AMD EPYC, Intel Xeon)."]}